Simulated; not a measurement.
{"formula": "K2Sb2TeSe3", "space_group": "P1", "property": "Bader charges", "method": {"name": "r²SCAN+rVV10, with Bader's analysis of the density", "program": "our DFT code", "known_error": "In our tests on over 100 crystals, our DFT code's and VASP's mean charges of an element differed by 0.01 e in the median, and by about 0.3 e at most, in perchlorates, where our DFT code's match a calculation with all the electrons."}, "notes": ["Sites are numbered by element in the order of the structure's list, and are given only where an element's atoms differ by 0.05 e or more.", "A Bader charge is not an oxidation state: in a salt it's usually smaller, and in an alloy it also counts how the atoms share the space.", "Our own script averages the atoms' charges, and gives any maximum of the density on a bond between two like atoms of a non-metal or metalloid to those atoms.", "The values leave out spin–orbit coupling.", "The remaining notes are on the crystal's structure and ground state.", "The gap in r²SCAN+rVV10 is typically 20 to 30% too narrow, by our tests."], "structure": {"cell": {"a": 6.496, "b": 6.709, "c": 7.331, "alpha": 113.27, "beta": 108.16, "gamma": 93.73}, "sites": [["K", "1a", 0, 0, 0], ["K", "1a", 0.3014, 0.7066, 0.4965], ["Sb", "1a", 0.5766, 0.4582, 0.0351], ["Sb", "1a", 0.7418, 0.272, 0.5069], ["Te", "1a", 0.3274, 0.2303, 0.5499], ["Se", "1a", 0.5228, 0.0788, 0.0461], ["Se", "1a", 0.7992, 0.6493, 0.4971], ["Se", "1a", 0.9461, 0.4856, 0.9753]], "relaxed_in": "r²SCAN+rVV10", "starting_structure": "a calculated one from the Open Quantum Materials Database"}, "values": {"mean_charges_e": {"K": 0.81, "Sb": 0.85, "Te": -0.69, "Se": -0.88}, "charges_of_unlike_sites_e": {"Sb1": 0.89, "Sb2": 0.82}, "mean_basin_volumes_Å3": {"K": 22.1, "Sb": 30.1, "Te": 47.8, "Se": 40.0}}, "ground_state": {"method": "r²SCAN+rVV10", "program": "our DFT code", "energy_above_hull_meV_per_atom": 18, "magnetic_order": "none"}, "run_times": {"this_property": ["Our DFT code, r²SCAN+rVV10 single point with Bader charges (8 atoms, 150 k-points): 20 s on 16 vCPUs (Intel Xeon)."]}}